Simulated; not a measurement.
{"guest": "N", "face": "RuAl(100)", "about": "N on the face and between the atoms under it. That bears on whether it gathers at the face of a growing film of RuAl, or is buried in it. The face was cut from the crystal with a = 2.99 Å, with Al outermost.", "coverage": "1 N atom in the cell, or 1.4 on each nm²", "method": "Plane-wave PAW DFT in VASP 6.6.1, with its usual datasets at 450 eV. rev-vdW-DF2 made the structures, from the proposals of the learned potential PET-MAD. RPBE, BEEF-vdW and r²SCAN+rVV10 are single points on those, with all lengths scaled to each one's own lattice. The face is an ideal one, in a small cell with no other defect, and energies are electronic unless they say otherwise. The slab is Al40Ru32, 11.8 Å thick with its lowest 24 atoms held, in a cell of 0.72 nm² by 25.5 Å. Its k-mesh is 3×3 for structures and 4×4 shifted for energies, which are extrapolated from a Gaussian smearing of 0.2 eV, and have a dipole correction. The slab's runs have no spin, and each state was tested for a magnet from one start in rev-vdW-DF2. Against rev-vdW-DF2's, lengths are +1.0% in RPBE, +0.6% in BEEF-vdW, -0.4% in r²SCAN+rVV10. A depth is measured from the surface that a ball of radius 4 Å traces as it rolls over the film's nuclei. An atom is on the face where that is negative, shallow down to 2.15 Å, and deep from there to 4.3 Å.", "search": "PET-MAD relaxed 58 starts of the atom, on the face and under it, and found 9 minima that leave the other atoms on their sites. DFT relaxed the lowest few of each zone, and also started in up to three shallow holes where PET-MAD has no minimum. A zone's state is the lowest that ended there. Any structure in which whole planes of the film had slid was set aside, even if lower, since these values are for the unfaulted film. PET-MAD then tried 12 bands between near minima, and 48 pushes of the atom. A top is the highest saddle that DFT converged on the lowest route that was found between two states, and was followed down on both sides. A route may begin at any site on the face whose depth is less than −0.8 Å, since moves along the face are taken to be easier. A lower state or route may exist, and a hop this near the face needn't have the bulk's barrier. Last, as a test, each buried state with a film atom over 0.6 Å off its clean site was shaken at random, by about 0.08 Å an atom, and relaxed again. One such shake can miss an unstable state.", "known_errors": ["Our check against measurements, mostly quoted ones, had only lone atoms in pure metals, with no halogen and only two on a lattice site. It added the interstitials' zero-point energies. For the deepest H's energy against the enthalpy of solution in the bulk, in 14 cases (H), rev-vdW-DF2 was off by a mean 0.11 eV (24% of their mean size), and by 21% in the changes between them, which met our mark. The first figure is 42% in RPBE, 52% in BEEF-vdW and 23% in r²SCAN+rVV10. For the face's state against the deepest, beside the enthalpy of segregation, in 15 cases (C, S, Si and H), rev-vdW-DF2 was off by a mean 0.29 eV (23% of their mean size), and by 56% in the changes between them, which missed our mark. The first figure is 25% in RPBE, 25% in BEEF-vdW and 30% in r²SCAN+rVV10. Those on a lattice site were off by 0.70 eV (50%) and 0.75 eV (79%), against measurements that we had marked beforehand as weak.", "For the barriers against measured ones, most of which are of diffusion in the bulk and were set beside the inner hop's, in 15 cases (C, H, N and O), rev-vdW-DF2 was off by a mean 0.24 eV (18% of their mean size), and by 34% in the changes between them, which missed our mark. The first figure is 17% in RPBE, 19% in BEEF-vdW and 19% in r²SCAN+rVV10.", "In random samples, the differences between a case's states and tops moved by a mean 0.01 eV (1% of their mean size) and at most 0.10 eV, in 174 cases, with two more k-points each way in rev-vdW-DF2. Lone atoms' formation energies then moved by a mean 0.01 eV (1% of their mean size) and at most 0.14 eV, in 171 cases. The Bader charges' grid wasn't tested.", "Our DFT code, a second code with its own datasets, differed on the energies between states and tops by a mean 0.02 eV (1% of their mean size) and at most 0.14 eV, in 122 cases, and in r²SCAN+rVV10 by a mean 0.02 eV (1% of their mean size) and at most 0.15 eV, in 122 cases. It didn't repeat the formation energies.", "On lattice sites, a larger slab moved those differences in rev-vdW-DF2 by a mean 0.11 eV (13% of their mean size) and at most 0.53 eV, in 18 cases, and the formation energies by a mean 0.09 eV (5% of their mean size) and at most 0.59 eV, in 20 cases.", "Between the atoms, a larger slab moved those differences in rev-vdW-DF2 by a mean 0.08 eV (4% of their mean size) and at most 0.37 eV, in 9 cases, and the formation energies by a mean 0.05 eV (4% of their mean size) and at most 0.20 eV, in 9 cases.", "With three times the starts, on the same potential, 1 of 119 states and 1 of 15 tops were new or over 0.05 eV lower."], "states": {"on the face": {"formation_energy_eV": {"from": "NH3 less 3/2 H2, in the gas", "rev-vdW-DF2": 0.16, "RPBE": 0.65, "BEEF-vdW": 0.32, "r²SCAN+rVV10": 0.3, "range": "0.49 eV, 137% of their mean size", "signs": "agree"}, "in_rev-vdW-DF2": {"depth_Å": -1.18, "height_over_the_clean_face's_outermost_atoms_Å": 0.77, "nearest_neighbours_Å": {"Al": [2.05, 2.05, 2.05, 2.05], "Ru": [2.34]}, "bader_charge_e": -2.13, "largest_move_of_a_film_atom_Å": 0.31, "strain_energy_of_the_film_without_its_guests_on_the_structures_mesh_eV": 0.71, "wavenumbers_cm-1": "352 353 418", "it_and_its_neighbours_Å": "N 0.00 0.00 0.77; Al 0.00 -1.93 0.09; Al 0.00 1.93 0.09; Al 1.93 0.00 0.09; Al -1.93 0.00 0.09; Ru 0.00 0.00 -1.57"}}, "shallow": {"formation_energy_eV": {"from": "NH3 less 3/2 H2, in the gas", "rev-vdW-DF2": 1.91, "RPBE": 2.56, "BEEF-vdW": 2.28, "r²SCAN+rVV10": 2.21, "range": "0.65 eV, 29% of their mean size", "signs": "agree"}, "energy_over_that_on_the_face_eV": {"rev-vdW-DF2": 1.76, "RPBE": 1.91, "BEEF-vdW": 1.96, "r²SCAN+rVV10": 1.91, "range": "0.20 eV, 11% of their mean size", "signs": "agree"}, "in_rev-vdW-DF2": {"depth_Å": 1.57, "height_over_the_clean_face's_outermost_atoms_Å": -1.23, "nearest_neighbours_Å": {"Al": [1.86, 1.89], "Ru": [2.08, 2.08, 2.08, 2.08]}, "bader_charge_e": -1.66, "largest_move_of_a_film_atom_Å": 0.66, "strain_energy_of_the_film_without_its_guests_on_the_structures_mesh_eV": 1.44, "wavenumbers_cm-1": "550 555 641", "it_and_its_neighbours_Å": "N 0.00 0.00 -1.23; Al 0.00 0.00 -3.09; Al 0.00 0.00 0.66; Ru 2.08 0.00 -1.19; Ru 0.00 -2.08 -1.19; Ru -2.08 0.00 -1.19; Ru 0.00 2.08 -1.19"}}, "deep": {"formation_energy_eV": {"from": "NH3 less 3/2 H2, in the gas", "rev-vdW-DF2": 1.26, "RPBE": 1.86, "BEEF-vdW": 1.57, "r²SCAN+rVV10": 1.36, "range": "0.60 eV, 40% of their mean size", "signs": "agree"}, "energy_over_that_on_the_face_eV": {"rev-vdW-DF2": 1.1, "RPBE": 1.22, "BEEF-vdW": 1.26, "r²SCAN+rVV10": 1.06, "range": "0.20 eV, 17% of their mean size", "signs": "agree"}, "in_rev-vdW-DF2": {"depth_Å": 4.13, "height_over_the_clean_face's_outermost_atoms_Å": -4.24, "nearest_neighbours_Å": {"Al": [1.82, 1.83], "Ru": [2.12, 2.12, 2.12, 2.12]}, "bader_charge_e": -1.65, "largest_move_of_a_film_atom_Å": 0.4, "strain_energy_of_the_film_without_its_guests_on_the_structures_mesh_eV": 0.97, "wavenumbers_cm-1": "491 492 748", "it_and_its_neighbours_Å": "N 0.00 0.00 -4.24; Al 0.00 0.00 -2.42; Al 0.00 0.00 -6.07; Ru 2.12 0.00 -4.24; Ru 0.00 -2.12 -4.24; Ru 0.00 2.12 -4.24; Ru -2.12 0.00 -4.24"}}}, "barriers": {"rates": "By transition-state theory for one atom, at kT/h over the highest in free energy of the top and the two states, with no tunnelling or count of equivalent paths. Only that atom vibrates, harmonically and as in rev-vdW-DF2, with modes under 50 cm⁻¹ raised to that. At a top it has the two modes across its own motion.", "°C": [200, 300, 400], "from the face to the shallow state": {"route": "PET-MAD's route has 2 saddles, of which DFT tried the highest 1.", "inward": {"barrier_eV": {"rev-vdW-DF2": 2.72, "RPBE": 2.78, "BEEF-vdW": 2.8, "r²SCAN+rVV10": 3.1, "range": "0.38 eV, 13% of their mean size"}, "rev-vdW-DF2_zero_point_change_to_the_top_eV": 0.0, "rev-vdW-DF2_prefactor_at_300_°C_per_s": "5.1e+12", "log10_rate_constant_per_s": {"rev-vdW-DF2": [-16.3, -11.2, -7.7], "RPBE": [-16.9, -11.7, -8.1], "BEEF-vdW": [-17.1, -11.9, -8.2], "r²SCAN+rVV10": [-20.4, -14.6, -10.5], "range": [4.1, 3.4, 2.8]}}, "outward": {"barrier_eV": {"rev-vdW-DF2": 0.97, "RPBE": 0.87, "BEEF-vdW": 0.84, "r²SCAN+rVV10": 1.19, "range": "0.35 eV, 36% of their mean size"}, "rev-vdW-DF2_zero_point_change_to_the_top_eV": -0.04, "rev-vdW-DF2_prefactor_at_300_°C_per_s": "1.0e+13", "log10_rate_constant_per_s": {"rev-vdW-DF2": [3.1, 4.8, 6.1], "RPBE": [4.1, 5.7, 6.8], "BEEF-vdW": [4.4, 6.0, 7.1], "r²SCAN+rVV10": [0.7, 2.9, 4.4], "range": [3.7, 3.1, 2.7]}}, "top_in_rev-vdW-DF2": {"depth_Å": 0.13, "height_over_the_clean_face's_outermost_atoms_Å": -0.12, "nearest_neighbours_Å": {"Al": [1.83], "Ru": [1.94, 2.02]}, "bader_charge_e": -1.35, "largest_move_of_a_film_atom_Å": 1.32, "strain_energy_of_the_film_without_its_guests_on_the_structures_mesh_eV": 2.27, "wavenumbers_cm-1": "392 717", "it_and_its_neighbours_Å": "N 0.00 0.00 -0.12; Al -1.25 -0.58 1.08; Ru 1.55 -0.39 -1.22; Ru -0.50 1.63 -1.21"}, "minima_on_its_two_sides_in_rev-vdW-DF2": {"outer": {"is": "on the face", "depth_Å": -0.75, "eV_against_the_top_on_the_structures_mesh": -2.29}, "inner": {"is": "shallow", "depth_Å": 1.57, "eV_against_the_top_on_the_structures_mesh": -0.95}}}, "from the shallow state to the deep state": {"route": "PET-MAD's route has 3 saddles, of which DFT tried the highest 2. DFT tried the tops of 2 routes.", "inward": {"barrier_eV": {"rev-vdW-DF2": 1.82, "RPBE": 1.68, "BEEF-vdW": 1.73, "r²SCAN+rVV10": 1.99, "range": "0.31 eV, 17% of their mean size"}, "rev-vdW-DF2_zero_point_change_to_the_top_eV": -0.04, "rev-vdW-DF2_prefactor_at_300_°C_per_s": "1.1e+13", "log10_rate_constant_per_s": {"rev-vdW-DF2": [-6.0, -2.6, -0.2], "RPBE": [-4.6, -1.4, 0.7], "BEEF-vdW": [-5.1, -1.9, 0.4], "r²SCAN+rVV10": [-7.8, -4.1, -1.5], "range": [3.2, 2.7, 2.2]}}, "outward": {"barrier_eV": {"rev-vdW-DF2": 2.47, "RPBE": 2.38, "BEEF-vdW": 2.44, "r²SCAN+rVV10": 2.84, "range": "0.46 eV, 18% of their mean size"}, "rev-vdW-DF2_zero_point_change_to_the_top_eV": -0.04, "rev-vdW-DF2_prefactor_at_300_°C_per_s": "1.0e+13", "log10_rate_constant_per_s": {"rev-vdW-DF2": [-13.0, -8.4, -5.2], "RPBE": [-12.0, -7.6, -4.5], "BEEF-vdW": [-12.6, -8.1, -4.9], "r²SCAN+rVV10": [-16.9, -11.6, -7.9], "range": [4.9, 4.0, 3.4]}}, "top_in_rev-vdW-DF2": {"depth_Å": 1.5, "height_over_the_clean_face's_outermost_atoms_Å": -1.72, "nearest_neighbours_Å": {"Al": [1.79], "Ru": [1.89, 2.16, 2.16]}, "bader_charge_e": -1.35, "largest_move_of_a_film_atom_Å": 0.85, "strain_energy_of_the_film_without_its_guests_on_the_structures_mesh_eV": 2.2, "wavenumbers_cm-1": "330 820", "it_and_its_neighbours_Å": "N 0.00 0.00 -1.72; Al 1.05 0.00 -3.16; Ru -1.36 0.00 -0.41; Ru 0.72 -1.97 -1.20; Ru 0.72 1.97 -1.20"}, "minima_on_its_two_sides_in_rev-vdW-DF2": {"outer": {"is": "shallow", "depth_Å": 1.57, "eV_against_the_top_on_the_structures_mesh": -1.86}, "inner": {"is": "shallow", "depth_Å": 2.07, "eV_against_the_top_on_the_structures_mesh": -1.12}}}}, "run_times": ["rev-vdW-DF2 single points on a crystal at several volumes in VASP (2 atoms): 379 s on 16 vCPUs (AMD EPYC).", "RPBE single points on a crystal at several volumes in VASP (2 atoms): 29 s on 16 vCPUs (AMD EPYC).", "BEEF-vdW single points on a crystal at several volumes in VASP (2 atoms): 378 s on 16 vCPUs (AMD EPYC).", "r²SCAN+rVV10 single points on a crystal at several volumes in VASP (2 atoms): 96 s on 16 vCPUs (AMD EPYC).", "a search with the learned potential PET-MAD, 6 runs (72 to 73 atoms): 21 to 627 s each on 16 vCPUs (AMD EPYC, Intel Xeon).", "rev-vdW-DF2 relaxation of a slab in VASP, with the learned potential PET-MAD choosing the steps, 10 runs (72 to 73 atoms): 556 to 2,356 s each on 16 vCPUs (AMD EPYC, Intel Xeon).", "rev-vdW-DF2 single point on a slab in VASP, with Bader's charges by critic2, 7 runs (72 to 73 atoms): 734 to 1,061 s each on 16 vCPUs (AMD EPYC).", "RPBE, BEEF-vdW and r²SCAN+rVV10 single points on a slab in VASP, 6 runs (72 to 73 atoms): 2,203 to 4,595 s each on 16 vCPUs (AMD EPYC, Intel Xeon).", "rev-vdW-DF2 test for spin in VASP (72 atoms): 2,073 s on 16 vCPUs (AMD EPYC).", "rev-vdW-DF2 test for spin, force constants of a guest, and single point without it in VASP, 5 runs (73 atoms): 2,583 to 4,605 s each on 16 vCPUs (AMD EPYC).", "rev-vdW-DF2 search for a saddle in VASP, with the learned potential PET-MAD choosing the steps, 4 runs (73 atoms): 1,684 to 3,868 s each on 16 vCPUs (AMD EPYC).", "rev-vdW-DF2 relaxations from a saddle's two sides in VASP, with the learned potential PET-MAD choosing the steps, 2 runs (73 atoms): 4,569 to 5,444 s each on 16 vCPUs (AMD EPYC).", "rev-vdW-DF2 relaxation of a molecule, and its single points in four functionals, in VASP, 2 runs (2 to 4 atoms): 132 to 197 s each on 16 vCPUs (AMD EPYC, Intel Xeon)."]}